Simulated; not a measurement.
{"fragment": "cyclo[CH(SiCl)CHCHCHCH]", "formula": "SiC5H5Cl", "face": "tetragonal MoSi₂(110)", "about": "Part of a network of reactions for the thermal atomic layer deposition of MoSi2 on itself. The slab was cut from the crystal at rev-vdW-DF2's lattice (a = 3.215, c = 7.867 Å), and is 6.8 Å thick, with its lowest 50% of atoms held and Mo and Si outermost. In rev-vdW-DF2 its surface energy is 8% above that of the lowest face that was tried, (112), at chemical potentials midway between those of the film's equilibria with its two neighbouring solids. In rev-vdW-DF2's tests of this slab with Cl, CO and an adatom, a finer k-mesh than the energies' moved an energy of adsorption by up to 0.005 eV (0.2%), a wider cell (where the site was the same) by 0.007 eV (0.3%), and more held layers by 0.04 eV (2.1%), where the percentages are of those energies' mean size. The film is taken to be this form of the crystal, though it may grow in another, or be amorphous.", "method": "Plane-wave PAW DFT. rev-vdW-DF2 made the structures and vibrations, from starts that learned potentials proposed, and r²SCAN+rVV10, optB88-vdW and RPBE are single points on those structures. optB88-vdW is close kin to rev-vdW-DF2, so their agreement shows little, and RPBE has no dispersion, so it binds large fragments too weakly. A star marks what is adsorbed. Each fragment is alone in its cell on a clean face, where a film that grows is crowded and rough. Energies are electronic, with no zero-point energy unless they say so. The slab is Mo28Si56, with its lowest 42 atoms held, in a cell of 1.25 nm² by 25 Å, with a dipole correction. Its k-mesh is 2×2 shifted for structures and 3×3 for energies, which are extrapolated from a Gaussian smearing of 0.2 eV. Each energy had a search for lower electronic states. rev-vdW-DF2's also tested for a magnet, and the other methods have spin only where it found one. Free molecules and solids were relaxed in rev-vdW-DF2 too, in cells and meshes of their own, and each method has one cutoff for them and the slab. Atoms count as bonded within 1.22 times the sum of their covalent radii plus 0.1 Å, and hollows of different stacking aren't told apart. Wavenumbers are with the slab held still, so by the reduced mass the stretch of a bond to one of its atoms is too low, by up to about half where that atom is much the lighter.", "search": "The learned potential PET-MAD relaxed 112 starts, which were made by docking it at random sites. It then tried 96 changes to the lowest. Another learned potential relaxed 144 more starts. DFT relaxed 5 of the proposed structures.", "known_errors": ["Against 9 binding energies of H, O and small molecules on Ru, Rh and Ir, derived from measurements, the mean absolute error was 0.33 eV (29% of the mean size) in rev-vdW-DF2, 0.49 (43%) in r²SCAN+rVV10, 0.33 (29%) in optB88-vdW and 0.29 (25%) in RPBE. In rev-vdW-DF2, all of them were too strong. RPBE's error is mostly that of NH₃ and two alkanes, which it binds too weakly or not at all. In rev-vdW-DF2, 7 differences between them of over 0.2 eV (0.61 on average) were 25% off, and 100% had the right sign. So rev-vdW-DF2 missed our pass mark (0.2 eV and 25%, with differences under 50% off and 85% right in sign). Trends between faces are barely tested. No measured case had a halogen, a precursor or a large ligand, or was on Mo or a compound.", "A random 75 early fragments were searched again, about three times as hard and from another seed. In rev-vdW-DF2 that found a state over 0.1 eV lower (3% of a mean formation energy) in 6 of them, by at most 0.8 eV. The larger ones among them had had about 50 to 65 starts on PET-MAD, where later ones have 112."], "first_starts_that_became_something_else_on_PET-MAD": {"[Cl][Si]1[CH]2[CH][CH][CH][CH]21*": 19, "(Cp)* + Cl* + Si*": 2, "(Cp)* + SiCl*": 1, "cyclo[CH(Si)CHCHCHCH]* + Cl*": 1}, "formation_energy_eV": {"reaction": "HCl(g) + SiH4(g) + 5 CH4(g) → cyclo[CH(SiCl)CHCHCHCH]* + 10 H2(g)", "rev-vdW-DF2": 2.99, "r²SCAN+rVV10": 3.72, "optB88-vdW": 3.13, "RPBE": 5.39, "range": "2.40 eV, 63% of their mean size (0.73 eV without RPBE)", "signs": "agree"}, "in_rev-vdW-DF2": {"bonded": "Si to 1 Mo and 1 Si; C to 1 Mo (×2); C to 1 Si (×2)", "bonds_to_the_slab_Å": {"Si2–Mo(s)": [2.4], "Si2–Si(s)": [2.65], "C5–Mo(s)": [2.43], "C7–Mo(s)": [2.34], "C9–Si(s)": [1.95], "C11–Si(s)": [1.97]}, "own_bonds_Å": {"Cl1–Si2": 2.11, "Si2–C3": 1.93, "C3–C5": 1.52, "C5–C7": 1.42, "C7–C9": 1.51, "C3–C11": 1.54, "C9–C11": 1.54}, "bader_charge_e": -1.48, "bader_charges_e": {"Cl1": -0.76, "Si2": 1.25, "C3": -0.6, "C5": -0.16, "C7": -0.19, "C9": -0.56, "C11": -0.56}, "work_function_eV": {"clean": 4.45, "with_it": 4.39}, "d_band_centre_of_the_bonded_atoms_when_clean_eV": -0.11, "largest_move_of_a_slab_atom_Å": 0.23, "poses_and_their_eV_above_it_on_the_structures_mesh": [["Si to 1 Mo and 1 Si; C to 1 Mo (×2); C to 1 Si (×2)", 0.0], ["Si to 1 Mo and 1 Si; C to 1 Si (×2); C to 1 Mo (×2)", 0.0], ["Si to 1 Mo and 2 Si; C to 1 Mo (×2)", 0.38]], "structure_Å": "Cl1 0.00 0.00 3.59; Si2 -1.24 -0.75 2.06; C3 -3.04 -0.37 2.65; H4 -3.06 -0.52 3.75; C5 -3.65 0.98 2.32; H6 -3.23 1.89 2.75; C7 -5.05 0.84 2.11; H8 -5.78 1.56 2.48; C9 -5.39 -0.62 1.94; H10 -6.08 -1.02 2.71; C11 -4.01 -1.31 1.93; H12 -4.02 -2.33 2.35; Si(s) -1.69 0.86 0.00; Mo(s) -0.85 -1.71 -0.10; Mo(s) -4.22 1.42 0.01; Si(s) -6.13 -0.78 0.14; Si(s) -3.39 -1.31 0.05"}, "run_times": ["a search for a fragment's poses with the learned potential PET-MAD (96 atoms): 1,071 s on 16 vCPUs (Intel Xeon).", "relaxations with a learned potential, and not DFT (96 atoms): 34 s on one shared H100.", "rev-vdW-DF2 relaxation of a slab, 6 runs (84 to 96 atoms): 23 to 158 s each on 16 vCPUs (AMD EPYC, Intel Xeon).", "rev-vdW-DF2 single point on a slab, with a search for lower electronic states, 3 runs (84 to 96 atoms): 23 to 428 s each on 16 vCPUs (AMD EPYC, Intel Xeon).", "r²SCAN+rVV10 single point on a slab, with a search for lower electronic states, 2 runs (84 to 96 atoms): 89 to 178 s each on 16 vCPUs (AMD EPYC).", "optB88-vdW single point on a slab, with a search for lower electronic states, 2 runs (84 to 96 atoms): 34 to 90 s each on 16 vCPUs (AMD EPYC, Intel Xeon).", "RPBE single point on a slab, with a search for lower electronic states, 2 runs (84 to 96 atoms): 37 to 81 s each on 16 vCPUs (AMD EPYC, Intel Xeon).", "rev-vdW-DF2 force constants of an adsorbate by finite differences in the DFT code, 2 runs (96 atoms): 936 to 1,000 s each on 16 vCPUs (Intel Xeon)."]}